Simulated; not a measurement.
{"formula": "Li6Ru2O7", "space_group": "P-1", "property": "band gap", "method": {"name": "HSE06, without phonons or spin–orbit coupling", "program": "dft", "known_error": "In our one test on a magnet of a 4d or 5d metal HSE06's gap was about 2 eV wider than the measured one, and in 44 magnetic insulators of 3d metals it missed by 0.7 eV on average."}, "notes": ["The least direct gap is taken within one spin.", "HSE06's band edges were sought on its k-mesh, at points where the ground state's bands lie at or near their edges, and where its own levels pointed to a narrower gap. So a place that symmetry doesn't fix is usually taken from those bands, and is only rough.", "Coordinates of k are in the reciprocal axes of the conventional cell.", "The remaining notes are on the crystal's structure and ground state.", "r²SCAN can choose the wrong magnetic order, or give one to a crystal that really has none."], "caution": "Some of these results are doubtful; see the notes after them.", "values": {"band_gap_eV": 0.88, "gap_type": "indirect", "valence_top_at": "near k = (0.04, 0.2, 0.42)", "conduction_bottom_at": "zone-boundary point k = (0, 0.5, 0)", "least_direct_gap_eV": 0.99, "least_direct_gap_at": "zone-boundary point k = (0.5, 0, 0.5)"}, "structure": {"cell": {"a": 5.041, "b": 5.007, "c": 5.873, "alpha": 88.73, "beta": 72.63, "gamma": 79.23}, "sites": [["Li", "2i", 0.2676, 0.576, 0.4379], ["Li", "2i", 0.2852, 0.1307, 0.1728], ["Li", "2i", 0.3074, 0.14, 0.6804], ["Ru", "2i", 0.2349, 0.6326, 0.9357], ["O", "1a", 0, 0, 0], ["O", "2i", 0.0005, 0.5003, 0.2509], ["O", "2i", 0.467, 0.761, 0.6399], ["O", "2i", 0.4947, 0.7277, 0.1193]], "relaxed_in": "r²SCAN", "starting_structure": "a calculated one from the Open Quantum Materials Database"}, "ground_state": {"method": "r²SCAN", "program": "dft", "energy_above_hull_meV_per_atom": 23, "band_gap_eV": 0.05, "magnetic_order": "ferromagnetic", "kind_of_order_is_decided_in_this_method": false}, "notes_on_the_results": {"notes": ["Both edges belong to the minority spin.", "HSE06 can hold up moments and open a false gap in a compound of a 4d or 5d metal that is really a metal, as many ruthenates and molybdates are.", "The remaining notes are on the crystal's structure and ground state.", "The magnetic order is undecided, since the lowest states are too close to rank with confidence.", "The ground state leaves out spin–orbit coupling, which is strong on Ru, and can change or remove the moments, and with them the order and any gap."]}, "run_times": {"this_property": ["HSE06 single point with band energies, 3 runs (15 atoms, 48 k-points, spin-polarised): from 49 s to 53 s (both of those: bands at 10 k-points) on 16 vCPUs (Intel Xeon), summing to 2.5 min.", "PBEsol+U single point, 6 runs (15 atoms, 18 k-points, spin-polarised): 8 to 13 s each on 4 vCPUs (Intel Xeon), summing to 57 s.", "PBEsol+U search for the lowest filling of the orbitals (15 atoms, 18 k-points, spin-polarised, light settings): 3.4 min on 4 vCPUs (Intel Xeon).", "Together these used 58 vCPU-minutes."]}}